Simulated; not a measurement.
{"property": "XPS core-level shifts at a defect", "host": "α-Al₂O₃", "formula": "Al2O3", "space_group": "R-3c", "defect": "Y on a site of Al next to an interstitial H", "symbol": "Y_Al–H_i(-1)", "charge": -1, "series": ["Core-level shifts of Y in α-Al₂O₃", "Core-level shifts of the host's atoms around a guest on a site of Al next to an interstitial H in α-Al₂O₃"], "method": "Every value is calculated by DFT, and not measured, in the plane-wave PAW program VASP 6.6.1. The cell has 190 sites, on a lattice from r²SCAN in our DFT code, with one mean-value k-point, a cutoff of 410 eV and the PAW files Al_GW, H, O and Y_sv. The start is the lowest state of this charge in an earlier search of many sites, shapes and spins, in r²SCAN and HSE06. Its relaxation is in the meta-GGA r²SCAN, as a closed shell. That state's bonds, charges and core levels are used to choose at most three atoms, within 5.5 Å of the defect. On that structure, r²SCAN, the screened hybrid HSE06 and the GGA PBEsol give each one's binding energy as the difference of two total energies (ΔSCF), without and with a whole core hole. Its electron leaves the cell, the valence electrons relax, and the atoms and the other core electrons are held. The hole has no spin, and there is no spin–orbit coupling. Such an energy holds a constant of the PAW file, so only its shift is given, from a reference in the same supercell. Our own code aligns each cell with the perfect one by its far atoms' core levels, and takes out the potential of a charged defect's images, as Kumagai and Oba's point charges (Phys. Rev. B 89, 195205) in the crystal's calculated static permittivity. Bader charges are from critic2, with the smooth valence density summed in the whole density's basins, so they can differ from all-electron ones. The warm-ups start from neutral atoms' density, which in a charged cell draws a harmless warning from VASP's mixer (BRMIX).", "definitions": "A positive shift is to a higher binding energy. It's that between two peaks of one sample, with one Fermi level, in the limit of few defects. A defect that moves the Fermi level also moves all the peaks together, which isn't counted. A charged defect's own potential is counted, with no screening by free carriers or by a nearby defect of the other sign. The initial-state part is from the Kohn–Sham core level in the ground state, and the screening part is the rest, which is negative where the electrons screen the hole better than at the reference. The final state is the one that an SCF with a closed shell reached, and there are no satellites, widths or intensities. Few atoms lie beside a dilute defect, so a shift doesn't show that its peak could be seen. A small v is a vacancy.", "lab_check": "This method missed its lab check, whose mark was a mean miss of 25%. On 36 shifts of a host's atom with one or two known bonds changed, r²SCAN's mean miss was 0.63 eV, or 56% of the measured shifts' mean size (59% in HSE06 and 52% in PBEsol). Of the 34 that were measured at 0.3 eV or more, it gave 33 the right sign and 1 almost no shift, but it gave the smaller shift of Si–H in silicon the wrong sign. All are lines of O, C, Si, Ge or As, so no metal's line was checked, and none was measured at a lone defect in a bulk crystal. They are of the same bond at a surface, at an interface or in a film, where its strain, screening and charge differ. Our shift was too large in 13 of the 14 where our defect was charged (mostly O–H), and too small in 15 of the 22 where it was neutral. On 6 shifts between two forms of a guest, mostly in heavily doped or implanted samples, r²SCAN's mean miss was 2.55 eV (89%), with every sign right. Most of that miss is from two shifts in SiO₂ between forms of opposite charge, which it made about 2.5 times too large.", "known_error": "In our tests in r²SCAN, a cell about twice as large moved 35 shifts at 16 charged defects by a mean 0.02 eV (1.5% of their mean size) and at most 0.08, and 12 shifts at 6 neutral ones by a mean 0.04 eV (6%) and at most 0.15, at a deep defect in silicon. A cutoff of 600 eV with harder PAW files for the light elements moved 20 shifts by a mean 0.01 eV (0.7%). Like atoms' core levels in the perfect cells differ by up to 0.04 eV, and mostly by under 0.01, so a shift of under 0.1 eV means little. Searching 61 defects again, with three times the random moves, found a lower state at 7 of their 183 stable charges (4%).", "notes": ["H has no core level.", "In our tests on a few gas molecules, the frozen core of this PAW file for Al put two Al 2p shifts a mean 0.15 eV (12%) off all-electron ΔSCF's in PySCF."], "lines": [{"line": "Y 3d", "atom": "Y1", "which": "the defect's own Y", "neighbours_in_r²SCAN": "1 H at 1.83 Å and 6 O at 2.10 to 2.27 Å", "Bader_charge_in_r²SCAN_e": 2.08, "against": "the line of Y_Al(0) in the same crystal", "shift_eV": {"r²SCAN": -1.55, "HSE06": -1.58, "PBEsol": -1.51}, "agreement_between_methods": "The three methods agree on the sign. They span 0.07 eV, or 5% of their mean size.", "parts_in_r²SCAN_eV": {"initial_state": -1.38, "screening": -0.17}, "alignment_and_images_included_in_r²SCAN_eV": -0.31, "reference_sites_in_r²SCAN": [{"neighbours": "6 O at 2.06 to 2.29 Å", "Bader_charge_e": 2.17}]}, {"line": "O 1s", "atom": "O7", "which": "the O whose bonds the defect changes most, or one of several such, which is on or near a site of its own, 2.1 Å from the nearest part of the defect", "neighbours_in_r²SCAN": "3 Al at 1.82 to 1.93 Å and 1 Y at 2.10 Å", "Bader_charge_in_r²SCAN_e": -1.61, "against": "the line of O in the perfect crystal", "shift_eV": {"r²SCAN": -0.87, "HSE06": -0.84, "PBEsol": -0.83}, "agreement_between_methods": "The three methods agree on the sign. They span 0.04 eV, or 5% of their mean size.", "parts_in_r²SCAN_eV": {"initial_state": -0.81, "screening": -0.06}, "alignment_and_images_included_in_r²SCAN_eV": -0.28, "reference_sites_in_r²SCAN": [{"neighbours": "4 Al at 1.86 to 1.97 Å", "Bader_charge_e": -1.67}]}, {"line": "Al 2p", "atom": "Al3", "which": "the Al whose bonds the defect changes most, or one of several such, which is on or near a site of its own, 1.6 Å from the nearest part of the defect", "neighbours_in_r²SCAN": "1 H at 1.59 Å and 6 O at 1.91 to 2.10 Å", "Bader_charge_in_r²SCAN_e": 2.5, "against": "the line of Al in the perfect crystal", "shift_eV": {"r²SCAN": -0.54, "HSE06": -0.5, "PBEsol": -0.55}, "agreement_between_methods": "The three methods agree on the sign. They span 0.05 eV, or 9% of their mean size.", "parts_in_r²SCAN_eV": {"initial_state": -0.33, "screening": -0.21}, "alignment_and_images_included_in_r²SCAN_eV": -0.27, "reference_sites_in_r²SCAN": [{"neighbours": "6 O at 1.86 to 1.97 Å", "Bader_charge_e": 2.51}]}], "structure_in_r²SCAN": {"shape": "One Y lies on a 6-fold site of Al, with 1 H at 1.83 Å and 6 O at 2.10 to 2.27 Å. One H lies between the sites, with 1 Al at 1.59 Å and 1 Y at 1.83 Å. Those two atoms are 1.83 Å apart.", "largest_force_eV_per_Å": 0.02, "triplet_above_the_closed_shell_at_this_structure_and_k_point_eV": 5.62, "nearest_and_most_shifted_atoms": {"columns": "atom, x, y and z (Å from the defect's middle), Bader charge (e), and initial-state shift (eV; Al 2p, O 1s and Y 3d) from its own site in the perfect crystal, or for one of the defect's own atoms from its reference", "rows": ["Y1 0.000 0.000 0.916 +2.08 -1.38", "H2 0.000 0.000 -0.915 -0.67 –", "Al3 0.000 0.001 -2.509 +2.50 -0.33", "O4 1.821 -0.107 -1.941 -1.68 -0.62", "O5 -1.004 -1.524 -1.941 -1.68 -0.62", "O6 -0.817 1.632 -1.941 -1.68 -0.62", "O7 1.100 1.666 0.260 -1.61 -0.81", "O8 -1.992 0.120 0.260 -1.61 -0.81", "O9 0.893 -1.785 0.260 -1.61 -0.81", "O10 -0.724 -1.374 2.566 -1.63 -0.63", "O11 -0.828 1.314 2.566 -1.63 -0.63", "O12 1.552 0.061 2.567 -1.63 -0.63", "Al13 0.020 -2.806 -1.046 +2.51 -0.36", "Al14 -2.440 1.387 -1.046 +2.51 -0.36", "Al15 2.421 1.420 -1.046 +2.51 -0.36", "Al16 -2.452 -1.416 -0.602 +2.51 -0.37"]}, "references": {"Y_Al(0)": "One Y lies 0.32 Å from a 6-fold site of Al, with 6 O at 2.06 to 2.29 Å."}, "primitive_cell_Å": ["-4.7596 0.0000 0.0000", "2.3798 -4.1219 0.0000", "-2.3798 1.3740 4.3321"], "supercell_matrix": [[-2, -3, -1], [0, 2, -1], [3, 0, -1]], "nearest_image_Å": 12.7}, "run_times": ["r²SCAN relaxation in VASP, with core levels and a triplet's single point, 2 runs (190 to 191 atoms): 634 to 646 s each on 16 vCPUs (AMD EPYC, Intel Xeon).", "r²SCAN relaxation of the perfect cell in VASP, with core levels and Bader charges (190 atoms): 284 s on 16 vCPUs (AMD EPYC).", "r²SCAN single point in VASP, and its Bader charges in critic2, 3 runs (190 to 191 atoms): 189 to 226 s each on 16 vCPUs (AMD EPYC, Intel Xeon).", "r²SCAN single points without a core hole and with each, in VASP, from a semilocal warm-up, 4 runs (190 to 191 atoms): 305 to 1,477 s each on 16 vCPUs (AMD EPYC, Intel Xeon).", "HSE06 single point without a core hole, in VASP, from a semilocal warm-up, 3 runs (190 to 191 atoms): 874 to 1,445 s each on 16 vCPUs (AMD EPYC, Intel Xeon).", "HSE06 single point with a core hole, in VASP, from a semilocal warm-up, 6 runs (190 to 191 atoms): 1,069 to 1,561 s each on 16 vCPUs (AMD EPYC, Intel Xeon).", "PBEsol single points without a core hole and with each, in VASP, from a semilocal warm-up, 4 runs (190 to 191 atoms): 177 to 779 s each on 16 vCPUs (AMD EPYC, Intel Xeon).", "PBEsol single point without a core hole, in VASP, from a semilocal warm-up (190 atoms): 63 s on 16 vCPUs (Intel Xeon)."]}